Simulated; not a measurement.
{"formula": "Ce3WN6", "space_group": "Cmc2_1", "property": "refractive index and optical absorption", "method": {"name": "r²SCAN by independent particles, moved to HSE06's gap, without excitons, local fields, phonons or spin–orbit coupling", "program": "dft", "known_error": "In our tests on 54 crystals with direct gaps over 1.2 eV, it missed the refractive index measured below the gap by 3% on average, while Abbe numbers were about a quarter too high, and absorption near the edge was often only half the measured."}, "notes": ["If p, d or f levels of W form a band edge, spin–orbit coupling mixes them, which can brighten a weak or forbidden transition, though not one that parity forbids. r²SCAN misplaces the f levels of Ce, so the transitions from or to them are unreliable.", "The onsets share the error of HSE06's gap. In our three tests on gaps that end in an empty f level, HSE06 without spin–orbit coupling lay 0 to 1.1 eV above the measured optical gap.", "Coordinates of k are in the reciprocal axes of the conventional cell.", "The remaining notes are on the crystal's structure and ground state.", "The gap in r²SCAN is typically 20 to 30% too narrow, by our tests."], "caution": "Some of these results are doubtful; see the notes after them.", "structure": {"cell": {"a": 9.188, "b": 11.678, "c": 5.597}, "sites": [["Ce", "4a", 0, 0.1023, 0], ["Ce", "8b", 0.1989, 0.3967, 0.0263], ["W", "4a", 0, 0.3038, 0.5681], ["N", "4a", 0, 0.2897, 0.2293], ["N", "4a", 0, 0.45, 0.6928], ["N", "8b", 0.1539, 0.2378, 0.7299], ["N", "8b", 0.1597, 0.0099, 0.2713]], "relaxed_in": "r²SCAN", "starting_structure": "a calculated one from the Alexandria database"}, "values": {"refractive_index_at_long_wavelengths": 2.94, "electronic_permittivity": 8.66, "refractive_index_at_589_nm": 3.37, "refractive_index_at_589_nm_by_polarisation": {"along a": 3.37, "along b": 3.32, "along c": 3.41}, "birefringence_at_long_wavelengths": 0.078, "birefringence_at_589_nm": 0.093, "abbe_number": null, "onset_of_direct_absorption_at_1_per_μm_eV": 2.55, "onset_above_band_gap_eV": 0.09, "onset_of_direct_absorption_at_10_per_μm_eV": 2.68, "direct_absorption_at_589_nm_per_μm": 0, "efficiency_of_an_ideal_solar_cell_0.5_μm_thick_by_direct_absorption_percent": 11.4}, "ground_state": {"method": "r²SCAN", "program": "dft", "energy_above_hull_meV_per_atom": 0, "magnetic_order": "none"}, "notes_on_the_results": {"notes": ["Every transition is moved up by 1.00 eV, which makes the least direct gap 2.49 eV, as in HSE06. The band gap in HSE06 is 2.46 eV, and without phonons nothing is absorbed between the two.", "The transition across r²SCAN's least direct gap, at a point near k = (0.67, 0, 0), is forbidden or nearly so: its Kane energy 2|p|²/m is under 0.01 eV. No transition at that point up to 3.0 eV higher has a mean Kane energy of 1 eV.", "The polarisations' onsets lie close together: their spread, from where one reaches 1 per μm to where all do, is 0.08 eV.", "Up to 9 eV, the mean ε₂, smoothed by 0.1 eV, has peaks of 12 at 3.0 eV and 6.4 at 6.7 eV.", "The mean index rises by 0.7367 from 656 to 486 nm, for an Abbe number of 3.2, which doesn't count, since the crystal absorbs at or near those wavelengths.", "Sunlight (AM1.5G) offers 6.7 mA/cm² above the band gap of 2.46 eV, of which a film 500 nm thick on a mirror, with no reflection at its front, absorbs 5.8. With only the radiative loss of a perfect absorber with that gap, a film's efficiency would be 11.4%.", "Spin–orbit coupling, which is left out, narrows the least direct gap by 0.08 eV, and may move the onsets by as much."]}, "run_times": {"this_property": ["HSE06 single point with band energies (20 atoms, 54 k-points, bands at 8 k-points): 8.0 min on 16 vCPUs (Intel Xeon).", "r²SCAN single point with independent-particle optics (20 atoms, 54 k-points, 225 bands, k·p interpolation between the k-points): 2.2 min on 4 vCPUs (Intel Xeon).", "r²SCAN single point with independent-particle optics (20 atoms, 54 k-points, 1 k-point for the optics, 109 empty bands): 82 s on 4 vCPUs (Intel Xeon).", "Together these used 2.4 vCPU-hours."]}}